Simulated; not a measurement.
{"formula": "CsCo4Cl8", "space_group": "P3", "property": "effective masses", "method": {"name": "r²SCAN+U+rVV10 without spin–orbit coupling or phonons, as the bare bands' conductivity masses, averaged over each edge's carriers at 300 K", "program": "The DFT code and BoltzTraP2 26.3.1"}, "notes": ["A carrier's mass is the harmonic mean over directions.", "The distance to the next band is the least at one k-point, among the states within 0.1 eV of the edge.", "A density-of-states mass is that of one band with both spins which would hold as many carriers.", "The moments are held in their order, which a real crystal may have lost at 300 K. Another order, even of nearly the same energy, can halve or double a heavy mass.", "Values are capped at 50 mₑ. A heavier mass is only rough, and the interpolation's noise can make it far too light.", "These masses can depend strongly on the U, and with the same U two codes differed by a quarter in one of our tests. Real carriers in such a crystal may hop as small polarons, which are left out.", "The remaining notes are on the crystal's structure and ground state.", "In our tests on five chlorides and bromides, the gap in r²SCAN with a U was up to 1.5 eV too narrow.", "r²SCAN+U+rVV10 can choose the wrong magnetic order, or give one to a crystal that really has none.", "With a U, an order of the d orbitals can distort a crystal far more than it really does."], "caution": "Some of these results are doubtful; see the notes after them.", "values": {"electron_mass_mₑ": 1.7, "electron_masses_by_direction_mₑ": {"in the ab plane": 4.6, "along c": 0.75}, "electron_density_of_states_mass_mₑ": 1.3, "effective_density_of_conduction_states_at_300_K_per_cm3": 3.7e+19, "conduction_bottom_at": "A", "distance_to_the_next_conduction_band_of_its_spin_eV": 0.29, "distance_to_the_conduction_bottom_of_the_other_spin_eV": 0.34, "hole_mass_mₑ": 5.7, "hole_masses_by_direction_mₑ": {"in the ab plane": "over 50", "along c": 1.9}, "hole_density_of_states_mass_mₑ": 9.6, "effective_density_of_valence_states_at_300_K_per_cm3": 7.4e+20, "valence_top_at": "A", "distance_to_the_next_valence_band_of_its_spin_eV": 1.5, "distance_to_the_valence_top_of_the_other_spin_eV": 2.0}, "structure": {"cell": {"a": 6.453, "c": 9.03}, "sites": [["Cs", "1a", 0, 0, 0], ["Co", "1b", "1/3", "2/3", 0.2512], ["Co", "1b", "1/3", "2/3", 0.7431], ["Co", "1c", "2/3", "1/3", 0.2578], ["Co", "1c", "2/3", "1/3", 0.7388], ["Cl", "1b", "1/3", "2/3", 0.9973], ["Cl", "1c", "2/3", "1/3", 0.9983], ["Cl", "3d", 0.3264, 0.3221, 0.666], ["Cl", "3d", 0.3268, 0.004, 0.3318]], "relaxed_in": "r²SCAN+U+rVV10 (U = 2.3 eV on Co)", "starting_structure": "a calculated one from the Alexandria database"}, "ground_state": {"method": "r²SCAN+U+rVV10", "program": "dft", "energy_above_hull_meV_per_atom": 137, "magnetic_order": "ferrimagnetic"}, "notes_on_the_results": {"notes": ["Holes, whose edge lies at A: 160 mₑ in the ab plane and 1.93 along c, with a harmonic mean of 5.67. Their density-of-states mass, that of one band with both spins which would hold as many carriers as all their valleys do, is 9.58 mₑ. At the edge's own wavevector, the next band of its spin lies 1.61 eV lower. Among the states within 0.1 eV of the edge, that vertical distance falls to about 1.50 eV. The other spin's edge lies about 2.00 eV lower.", "The real crystal may be a metal, without these band edges.", "The remaining notes are on the crystal's structure and ground state.", "The crystal's structure is within 0.1 Å of space group P-31m.", "The crystal's relaxation began in space group P-31m with 13 atoms in the primitive cell, and didn't keep that symmetry.", "The lowest calculated mixture of competing phases rests on the fitted energy of Co, with which that metal's compounds are usually off by 0.1 eV for each of its atoms, and seldom by over 0.3. Alloys and other metal-rich compounds of Co are left out in r²SCAN+U+rVV10, and one of them might lower the mixture.", "Against the structure on which the magnetic orders were first compared, the lowest one's relaxation shifts atoms by up to 0.07 Å."], "on_the_method": {"known_error": "We have no test on magnets or on bands as narrow as its holes', whose masses depend strongly on the functional and the U, and whose real carriers often hop as small polarons."}}, "run_times": {"this_property": ["r²SCAN+U+rVV10 single point with band energies, 5 runs (13 atoms, 120 k-points, spin-polarised): from 79 s (bands at 265 k-points) to 2.8 min (bands at 320 k-points) on 16 vCPUs (Intel Xeon), summing to 10 min.", "BoltzTraP2, band interpolation and Boltzmann transport (13 atoms, 6 bands, 630 irreducible k-points): 11 s on 4 vCPUs (AMD EPYC).", "Together these used 2.8 vCPU-hours."]}}